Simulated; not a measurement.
{"formula": "Mg2SiS4", "space_group": "Pnma", "property": "large polarons", "method": {"name": "r²SCAN, by Fröhlich's model and Feynman's solution of it, from the band masses, the Born charges and the vibrations at Γ", "program": "dft", "known_error": "In our tests on six simple semiconductors and halides, the electrons' coupling lay within 20% of the value that follows from measurements in five (listed by Devreese, arXiv:cond-mat/0004497) and was half of it in CuCl (whose measured phonon we took from memory), and holes, edges of d or f bands and compounds of Pb, Bi or Po weren't tested."}, "notes": ["Masses are in electron masses, at the polar phonons' energy from each band edge, and α is the Fröhlich coupling. The model leaves out short-range forces, which can trap a carrier whatever its α.", "The remaining notes are on the crystal's structure and ground state.", "The gap in r²SCAN is typically 20 to 30% too narrow, by our tests."], "structure": {"cell": {"a": 12.722, "b": 7.434, "c": 5.926}, "sites": [["Mg", "4a", 0, 0, 0], ["Mg", "4c", 0.2312, 0.25, 0.4927], ["Si", "4c", 0.4105, 0.25, 0.9059], ["S", "4c", 0.065, 0.25, 0.739], ["S", "4c", 0.4078, 0.25, 0.2611], ["S", "8d", 0.1661, 0.5242, 0.2533]], "relaxed_in": "r²SCAN", "starting_structure": "a calculated one from the Materials Project"}, "values": {"electron_frohlich_coupling": 1.29, "electron_polaron_binding_meV": 62, "electron_polaron_mass_m_e": 0.6, "hole_frohlich_coupling": 1.88, "hole_polaron_binding_meV": 91, "hole_polaron_mass_m_e": 1.5, "mean_longitudinal_polar_phonon_meV": 47}, "ground_state": {"method": "r²SCAN", "program": "dft", "energy_above_hull_meV_per_atom": 0, "magnetic_order": "none"}, "notes_on_the_results": {"notes": ["ε∞ is 4.61 and ε₀ is 9.02, and 1/ε∞ − 1/ε₀, as a mean over directions, is 0.106. The longitudinal polar modes that screen most lie between 35 and 72 meV.", "Electrons, at Γ: the conductivity mass is 0.46, and α uses ⟨√m⟩² = 0.50. Summed over the polar modes, α is 1.29, and with a mean phonon of 47 meV the length √(ħ/2mω) is 12.6 Å. The polaron is bound by 62.3 meV, and its mass is 0.60. With the band's anisotropy, the coupling is taken to add to the polaron's mass as α = 1.43 would in a round band. By direction and band, the masses run from about 0.33 to 1.2 or more, so one mass stands for them only roughly.", "Holes, at Γ: the conductivity mass is 1.0, and α uses ⟨√m⟩² = 1.1. Summed over the polar modes, α is 1.88, and with a mean phonon of 47 meV the length √(ħ/2mω) is 8.7 Å. The polaron is bound by 91.4 meV, and its mass is 1.5."]}, "run_times": {"this_property": ["r²SCAN DFPT Γ-point phonons, permittivity and Born charges with their ground state (28 atoms, 16 k-points, 16-point k-mesh for the density and further k-points of its own for the field's response): 87 s on 16 vCPUs (AMD EPYC).", "r²SCAN single point with band energies (28 atoms, 16 k-points, bands at 56 k-points): 14 s on 16 vCPUs (AMD EPYC).", "Together these used 27 vCPU-minutes."]}}